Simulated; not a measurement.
{"material": "amorphous SiO₂/largely crystalline HfO₂ with an oxide layer of 75% Bi and 25% La", "family": "dipole layers between amorphous silica and largely crystalline hafnia", "design": {"dopant": "La", "codopant": "Bi", "share": 75}, "added_cations_1e14_per_cm2": {"Bi": 5.44, "La": 1.81}, "method": "Learned potentials made this structure. NEP89 quenched the two films, and PET-MAD relaxed them, and then, with every mass set to 25 u, melted the middle of the stack at 5000 K, held it at 3200 K for 4.5 ps, cooled it to 1400 K in 9 ps and then to 100 K, and relaxed it. r²SCAN at 500 eV (PAW, Γ point, dipole correction) then relaxed it for up to 12 steps, towards 0.12 eV/Å. Atoms tagged 0 stayed where the potentials put them, and those tagged 2 moved as one body. The undoped stacks' and crystalline oxides' values were calculated beforehand in the DFT code, with the same PAW files. A threshold shift is the vacuum step of a blank, which is the same stack with a layer of HfO₂, less this stack's.", "check_against_measurements": "This method missed its check: for six elements, differences between mean shifts were 0.32 V off, where 0.25 was allowed and predicting no change gives 0.44. That supports a large change's direction, and not its size. The other quantities are unchecked. No measured shift was compared for Bi.", "limits": "There is no silicon channel, gate metal or fixed charge, and the layer was put at the interface by hand. The potentials have no explicit long-range electrostatics. PET-MAD's energies favour large dipoles more than r²SCAN's do, so it probably exaggerates differences between layers. The slab's free faces can set its gap. The melt's height is fixed by an assumed volume for each oxide, which the added thickness mostly repeats.", "note": "This is one small glass. Its step scatters from glass to glass by 0.6 to 1.2 V, depending on the layer, so only the mean of many is a prediction. A state's shares are as the DFT code divides it among the atoms, and another division would give other shares.", "zero_of_the_shifts": "The blank only adds HfO₂ to HfO₂, which should shift nothing, yet its vacuum step lies 0.26 ± 0.05 V from that of the stack with no layer, for an unknown cause. So the zero of these shifts is unsure by about that much, and those from the blank were mostly more negative than the measured ones.", "threshold_shift_of_all_cells_V": {"mean": -0.705, "standard_error": 0.06, "cells": 126, "mean_from_the_stack_with_no_layer": -0.448}, "r2SCAN": {"vacuum_step_hafnia_less_silica_eV": -0.633, "slab_gap_eV": 3.537, "highest_filled_state_shares": {"Si": 0.0, "O": 0.95, "Hf": 0.05, "La": 0.0, "Bi": 0.0}, "lowest_empty_state_shares": {"Si": 0.01, "O": 0.46, "Hf": 0.1, "La": 0.01, "Bi": 0.41}, "threshold_shift_V": -0.91, "largest_force_left_eV_per_angstrom": 0.062, "dopants": {"Bi": {"effective_coordination_number": 3.84, "oxygen_bond_angstrom": 2.197, "share_of_its_oxygens_on_Si": 0.38, "share_of_its_oxygens_on_Hf": 0.62}, "La": {"effective_coordination_number": 5.35, "oxygen_bond_angstrom": 2.436, "share_of_its_oxygens_on_Si": 0.6, "share_of_its_oxygens_on_Hf": 0.4}}, "Si_O_Si_bridges": 42, "oxygens_on_one_Si": 12, "O_O_bonds": 0}, "structure_from_the_learned_potentials": {"cell_angstrom": [10.5, 10.5, 29.0], "elements": "Si O Si Si Si O O O O Si O O Si O O O O O Si O O Si O O Si Si O Si O Si O O O O Si O O Si O Si O O O Si Si O Si Si Si O Si O O O Si O O O O O O O O Si O O O O O Si O O Hf O Hf O O O O O O Hf O O O Hf Hf O Hf O O Hf Hf Hf O O Hf O Hf O O Hf Hf Hf O Hf O O O Hf O O Hf Hf Hf O O O O O O Hf O O Hf O O O O O O O O O O Hf O O Hf Hf O O O O La O O Bi O Bi O O Bi O O La O O Bi O Bi O O Bi", "tags": "00001001110001000001110011011001110110111000011011000011100110111100100022121212221221212222211121112112212222112212212112211122222111111211111111111111111111111111", "positions_angstrom": [[8.664, 9.329, 6.094], [10.185, 8.838, 6.033], [7.684, 6.596, 5.947], [7.259, 2.282, 8.373], [8.864, 8.64, 11.119], [2.057, 10.131, 6.015], [5.978, 1.662, 7.579], [9.078, 4.258, 11.783], [5.299, 7.601, 11.564], [2.773, 2.344, 8.978], [9.453, 3.037, 5.1], [3.985, 9.291, 7.49], [4.941, 5.082, 6.12], [10.299, 0.084, 9.157], [10.035, 4.465, 7.349], [1.264, 8.725, 8.079], [8.048, 9.364, 7.614], [1.68, 3.224, 8.146], [7.469, 8.053, 8.413], [3.473, 1.365, 18.991], [3.668, 7.308, 9.432], [2.121, 2.327, 12.053], [6.226, 5.941, 5.604], [8.746, 0.332, 5.484], [5.211, 4.364, 9.056], [4.21, 6.62, 10.824], [8.416, 2.32, 7.258], [9.272, 0.908, 10.127], [4.142, 3.168, 9.168], [5.539, 1.998, 6.033], [4.389, 0.881, 5.763], [10.05, 2.277, 10.462], [10.284, 8.209, 10.383], [7.816, 1.328, 9.547], [3.386, 0.126, 6.804], [2.365, 1.913, 10.494], [0.342, 4.794, 9.794], [2.026, 5.938, 5.968], [8.581, 8.201, 12.619], [4.996, 9.228, 11.621], [6.71, 3.689, 9.019], [6.88, 1.986, 5.11], [7.811, 8.13, 5.346], [4.512, 8.522, 8.791], [0.859, 4.606, 8.263], [1.941, 9.467, 10.495], [0.886, 0.908, 14.428], [1.22, 8.806, 6.457], [10.386, 3.778, 10.982], [4.99, 5.251, 10.405], [9.922, 4.499, 5.72], [8.8, 5.603, 5.325], [1.813, 5.718, 7.568], [5.887, 7.891, 8.273], [8.285, 3.473, 12.996], [1.151, 3.658, 12.005], [6.035, 10.203, 12.381], [4.932, 5.23, 7.724], [3.539, 5.602, 5.502], [7.935, 1.905, 12.765], [1.236, 1.2, 12.856], [0.9, 5.006, 5.204], [4.804, 9.592, 10.028], [0.711, 9.265, 9.483], [7.793, 8.176, 9.986], [9.161, 3.678, 14.321], [4.967, 3.49, 5.809], [1.839, 7.519, 5.714], [2.668, 6.331, 15.77], [8.409, 1.913, 5.686], [7.998, 6.759, 7.561], [3.024, 1.074, 8.048], [6.385, 5.339, 22.374], [7.497, 3.59, 22.084], [4.864, 0.143, 19.729], [10.218, 0.087, 21.886], [8.031, 4.99, 16.53], [7.827, 1.84, 23.898], [0.902, 2.199, 15.431], [5.018, 1.837, 23.85], [10.217, 3.582, 21.882], [3.721, 0.087, 23.473], [3.015, 3.692, 16.587], [2.249, 0.086, 22.081], [7.498, 0.092, 22.084], [4.442, 7.034, 16.439], [1.133, 1.836, 22.363], [3.71, 8.849, 16.6], [1.135, 8.837, 22.366], [2.577, 8.838, 23.895], [2.576, 1.839, 23.889], [8.973, 3.587, 23.471], [1.135, 5.336, 22.364], [7.37, 1.899, 18.568], [0.937, 0.275, 17.892], [1.015, 1.866, 20.256], [6.386, 8.841, 22.372], [6.229, 1.652, 20.248], [10.149, 7.264, 19.725], [3.765, 1.364, 16.369], [4.969, 0.09, 21.89], [4.894, 7.308, 19.789], [9.489, 3.517, 16.256], [8.972, 0.089, 23.473], [7.829, 5.338, 23.9], [4.97, 3.104, 16.16], [10.271, 1.838, 23.842], [5.019, 5.338, 23.848], [2.247, 7.087, 22.082], [6.383, 1.84, 22.373], [9.061, 1.506, 19.628], [3.79, 6.363, 18.355], [3.721, 7.086, 23.474], [3.719, 3.587, 23.473], [0.049, 0.11, 19.756], [10.216, 7.086, 21.882], [5.019, 8.836, 23.845], [6.085, 7.187, 17.876], [2.576, 5.337, 23.894], [6.045, 3.354, 17.801], [8.367, 3.862, 19.044], [8.975, 7.087, 23.474], [7.829, 8.843, 23.899], [8.405, 1.962, 16.819], [10.164, 3.358, 19.796], [8.314, 8.92, 16.34], [4.968, 7.087, 21.889], [10.271, 5.335, 23.839], [4.968, 3.587, 21.89], [2.248, 3.589, 22.077], [10.271, 8.832, 23.842], [6.396, 0.057, 18.16], [0.862, 8.823, 20.31], [0.626, 7.29, 17.976], [6.131, 5.568, 20.153], [7.455, 8.753, 18.151], [0.469, 5.336, 20.048], [7.497, 7.09, 22.089], [2.188, 1.837, 17.598], [7.095, 5.281, 18.436], [0.433, 5.021, 16.005], [6.373, 8.764, 20.128], [8.383, 6.808, 18.907], [6.806, 4.2, 13.106], [7.889, 10.091, 13.911], [9.264, 9.216, 18.921], [3.65, 9.368, 12.569], [5.649, 2.258, 12.538], [5.296, 5.056, 15.601], [4.077, 10.196, 15.091], [3.815, 8.948, 19.776], [10.012, 0.063, 14.565], [2.016, 4.543, 14.768], [0.532, 3.204, 17.968], [5.784, 7.65, 15.046], [0.15, 9.048, 16.529], [1.929, 10.239, 14.963], [8.952, 10.301, 11.292], [7.059, 5.953, 14.689], [5.707, 2.028, 14.623], [1.861, 8.345, 12.249], [2.895, 6.53, 11.77], [3.424, 2.648, 12.926], [1.803, 5.482, 17.86]]}, "structure_after_r2SCAN": {"cell_angstrom": [10.5, 10.5, 29.0], "elements": "Si O Si Si Si O O O O Si O O Si O O O O O Si O O Si O O Si Si O Si O Si O O O O Si O O Si O Si O O O Si Si O Si Si Si O Si O O O Si O O O O O O O O Si O O O O O Si O O Hf O Hf O O O O O O Hf O O O Hf Hf O Hf O O Hf Hf Hf O O Hf O Hf O O Hf Hf Hf O Hf O O O Hf O O Hf Hf Hf O O O O O O Hf O O Hf O O O O O O O O O O Hf O O Hf Hf O O O O La O O Bi O Bi O O Bi O O La O O Bi O Bi O O Bi", "tags": "00001001110001000001110011011001110110111000011011000011100110111100100022121212221221212222211121112112212222112212212112211122222111111211111111111111111111111111", "positions_angstrom": [[8.664, 9.329, 6.094], [10.185, 8.838, 6.033], [7.684, 6.596, 5.947], [7.259, 2.282, 8.373], [8.89, 8.64, 11.104], [2.057, 10.131, 6.015], [5.978, 1.662, 7.579], [9.116, 4.328, 11.662], [5.326, 7.608, 11.519], [2.794, 2.358, 8.947], [9.453, 3.037, 5.1], [3.985, 9.291, 7.49], [4.941, 5.082, 6.12], [10.305, 0.09, 9.136], [10.035, 4.465, 7.349], [1.264, 8.725, 8.079], [8.048, 9.364, 7.614], [1.68, 3.224, 8.146], [7.469, 8.053, 8.413], [3.637, 1.525, 18.708], [3.662, 7.314, 9.436], [2.176, 2.341, 11.981], [6.226, 5.941, 5.604], [8.746, 0.332, 5.484], [5.223, 4.371, 9.053], [4.216, 6.622, 10.821], [8.416, 2.32, 7.258], [9.289, 0.92, 10.117], [4.165, 3.171, 9.134], [5.539, 1.998, 6.033], [4.389, 0.881, 5.763], [10.081, 2.296, 10.401], [10.311, 8.21, 10.377], [7.823, 1.328, 9.54], [3.386, 0.126, 6.804], [2.399, 1.91, 10.441], [0.388, 4.837, 9.781], [2.026, 5.938, 5.968], [8.622, 8.19, 12.603], [5.037, 9.236, 11.574], [6.721, 3.694, 9.012], [6.88, 1.986, 5.11], [7.811, 8.13, 5.346], [4.512, 8.522, 8.791], [0.859, 4.606, 8.263], [1.958, 9.489, 10.479], [0.953, 0.958, 14.276], [1.22, 8.806, 6.457], [10.43, 3.789, 10.932], [4.987, 5.25, 10.4], [9.922, 4.499, 5.72], [8.8, 5.603, 5.325], [1.813, 5.718, 7.568], [5.887, 7.891, 8.273], [8.315, 3.497, 12.834], [1.198, 3.67, 11.949], [6.086, 10.22, 12.285], [4.932, 5.23, 7.724], [3.539, 5.602, 5.502], [7.984, 1.938, 12.546], [1.274, 1.191, 12.697], [0.9, 5.006, 5.204], [4.812, 9.609, 9.995], [0.718, 9.278, 9.479], [7.815, 8.173, 9.977], [9.201, 3.685, 14.143], [4.967, 3.49, 5.809], [1.839, 7.519, 5.714], [2.822, 6.518, 15.464], [8.409, 1.913, 5.686], [7.998, 6.759, 7.561], [3.024, 1.074, 8.048], [6.537, 5.496, 22.069], [7.648, 3.746, 21.778], [5.015, 0.299, 19.428], [10.37, 0.243, 21.581], [8.172, 5.207, 16.208], [7.979, 1.997, 23.592], [1.03, 2.27, 15.23], [5.17, 1.993, 23.544], [10.369, 3.739, 21.577], [3.872, 0.243, 23.168], [3.163, 3.855, 16.294], [2.4, 0.242, 21.776], [7.65, 0.248, 21.779], [4.631, 7.176, 16.129], [1.285, 1.993, 22.058], [3.953, 8.989, 16.355], [1.287, 8.993, 22.06], [2.728, 8.994, 23.59], [2.728, 1.996, 23.584], [9.125, 3.743, 23.166], [1.287, 5.492, 22.059], [7.521, 2.048, 18.281], [1.09, 0.407, 17.623], [1.173, 2.022, 19.933], [6.538, 8.997, 22.067], [6.376, 1.807, 19.945], [10.306, 7.405, 19.447], [3.866, 1.522, 16.109], [5.121, 0.246, 21.584], [5.046, 7.456, 19.494], [9.616, 3.679, 16.063], [9.124, 0.245, 23.167], [7.981, 5.494, 23.595], [5.101, 3.244, 15.892], [10.422, 1.994, 23.537], [5.171, 5.494, 23.543], [2.399, 7.243, 21.777], [6.534, 1.996, 22.068], [9.197, 1.68, 19.37], [3.963, 6.502, 18.04], [3.873, 7.242, 23.169], [3.87, 3.743, 23.168], [0.179, 0.268, 19.467], [10.368, 7.242, 21.577], [5.171, 8.993, 23.54], [6.24, 7.328, 17.576], [2.728, 5.493, 23.589], [6.204, 3.507, 17.504], [8.576, 4.03, 18.631], [9.127, 7.243, 23.168], [7.981, 8.999, 23.594], [8.583, 2.067, 16.559], [10.312, 3.512, 19.512], [8.394, 9.024, 16.073], [5.12, 7.244, 21.584], [10.423, 5.491, 23.534], [5.12, 3.743, 21.585], [2.4, 3.745, 21.772], [10.423, 8.988, 23.536], [6.55, 0.21, 17.866], [0.998, 8.98, 20.01], [0.796, 7.41, 17.712], [6.296, 5.712, 19.846], [7.59, 8.889, 17.904], [0.625, 5.49, 19.772], [7.649, 7.247, 21.784], [2.297, 1.987, 17.345], [7.245, 5.444, 18.126], [0.577, 5.148, 15.667], [6.533, 8.906, 19.83], [8.537, 6.962, 18.627], [6.831, 4.204, 12.884], [7.904, 10.131, 13.883], [9.429, 9.366, 18.591], [3.691, 9.38, 12.516], [5.734, 2.273, 12.342], [5.422, 5.188, 15.286], [4.176, 10.361, 14.848], [3.98, 9.096, 19.465], [10.079, 0.12, 14.403], [2.203, 4.709, 14.475], [0.671, 3.364, 17.682], [5.99, 7.805, 14.748], [0.246, 9.153, 16.304], [2.013, 10.284, 14.777], [8.981, 10.296, 11.266], [7.207, 6.077, 14.349], [5.866, 2.085, 14.43], [1.884, 8.386, 12.236], [2.922, 6.537, 11.797], [3.483, 2.65, 12.849], [1.992, 5.642, 17.552]]}, "run_times": ["melt and quench of 2 cells with the learned potential PET-MAD, 64 runs (164 atoms): 2,636 to 8,797 s each on 4 vCPUs (AMD EPYC, Intel Xeon).", "r²SCAN relaxation, 127 runs (164 atoms): 116 to 1,249 s each on 16 vCPUs (AMD EPYC, Intel Xeon).", "HSE06 single point, 4 runs (164 atoms): 659 to 1,110 s each on 16 vCPUs (Intel Xeon)."]}